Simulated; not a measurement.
{"formula": "Hf5Ge3", "space_group": "P6_3/mcm", "property": "dilute substitutional solute", "of": {"solute": "Ga"}, "method": {"name": "r²SCAN supercell, relaxed in a fixed cell and corrected for its strain", "program": "dft", "known_error": "In pure non-magnetic metals, plain r²SCAN missed 22 measured heats of solution by 0.13 eV on average and up to 0.5, 32 changes of volume by 0.6 Å³ and up to 3.8, with transition metals' the worst, and 18 bindings with a vacancy by 0.07 eV and up to 0.2, and all three heats at saturation were 0.3 to 0.7 eV too high; no compound was checked."}, "notes": ["One atom of Ga took the place of one of Ge or Hf in a supercell of 48 atoms that repeats every 9.7 Å, and the atoms were relaxed in the fixed cell. Each of three unlike sites was calculated.", "An element's sites are numbered in the order in which the structure lists them.", "The values leave out spin–orbit coupling."], "structure": {"cell": {"a": 7.96, "c": 5.53}, "sites": [["Hf", "4d", "1/3", "2/3", 0], ["Hf", "6g", 0.2525, 0, 0.25], ["Ge", "6g", 0.6109, 0, 0.25]], "relaxed_in": "r²SCAN", "starting_structure": "a calculated one from the Materials Project"}, "values": {"replaces": "Ge", "heat_of_solution_from_its_element_eV": -0.69, "chemical_potential_of_the_replaced_atom_for_that_heat_from_its_element_eV": -1.13, "heat_of_solution_at_saturation_eV": 0.01, "change_of_volume_Å3_per_solute_atom": 1.0}, "ground_state": {"method": "r²SCAN", "program": "dft", "energy_above_hull_meV_per_atom": 8, "magnetic_order": "none"}, "notes_on_the_results": {"notes": ["Its heat of solution on Ge is −0.69 eV, counted from α-Ga (space group Cmce), so dissolving it gives off heat. That is for the growth of the host that favours the solute most, with a chemical potential, counted from the element at 0 K, of −1.13 eV for Ge, in equilibrium with solid Hf₃Ge₂ from the Materials Project and solid Hf₂Ge from the Materials Project. The heat would be 1.21 eV on Hf1 and 1.86 eV on Hf2, in the growth that favours each. At saturation the heat on Ge is 0.01 eV, with chemical potentials, counted from the elements at 0 K, of −0.70 eV for Ga and −1.13 eV for Ge, in equilibrium with solid Hf₃Ge₂ from the Materials Project, solid Hf₂Ge from the Materials Project and solid HfGa (structure by analogy). That heat depends on how stable solid HfGa really is, for which only a predicted structure was used. With little or no cost even then, it may dissolve far beyond the dilute limit, or form a compound that isn't listed.", "With the Ga on Ge, relaxing moves the nearest atoms: 9 Hf by 0.01 Å outwards on average. The Ga stays on the site, and as nearest neighbours has 9 Hf at 2.73 to 2.99 Å and 2 Ge at 3.25 Å. By the cell's stress and the host's bulk modulus, each atom of Ga would swell the crystal by 1.0 Å³, or 5% of a mean atom's volume. This state has no moments, and no run started with one on the solute.", "On Hf1 the Ga would change the volume by −2.4 Å³, and has 2 Hf at 2.66 Å and 6 Ge at 2.86 Å. On Hf2 it would change the volume by +0.6 Å³, ends 0.83 Å off the site, and has 3 Ge at 2.67 to 3.10 Å and 4 Hf at 2.93 to 3.01 Å.", "No site between the atoms was calculated. Each cell was relaxed again after the Ga had been pushed 0.3 Å off its place, so that no symmetry could hold it. That gained no more than 0.02 eV. A lower form may still have been missed. Zero-point motion and the entropy of vibrations are left out."]}, "run_times": {"this_property": ["Choice of a supercell: 2 s on 16 vCPUs (AMD EPYC).", "r²SCAN single point (16 atoms, 588 k-points): 23 s on 16 vCPUs (AMD EPYC).", "r²SCAN single point, 5 runs: from 24 s (16 atoms, 588 k-points) to 5.1 min (48 atoms, 196 k-points) on 16 vCPUs, summing to 14 min.", "r²SCAN relaxation in a fixed cell, 9 runs (48 atoms, 3×3×3 k-mesh): from 46 s (5 steps) to 2.3 min (6 steps) on 16 vCPUs (AMD EPYC), summing to 13 min.", "Together these used 7.3 vCPU-hours.", "Its runs, timed or not, include those on the perfect crystal, but not any shared ones behind its elements' energies and its competing phases."]}}